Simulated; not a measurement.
{"formula": "Pt2ZrGa", "space_group": "Cmcm", "property": "dilute substitutional solute", "of": {"solute": "Ba"}, "method": {"name": "r²SCAN supercell, relaxed in a fixed cell and corrected for its strain", "program": "dft", "known_error": "In pure non-magnetic metals, plain r²SCAN missed 22 measured heats of solution by 0.13 eV on average and up to 0.5, 32 changes of volume by 0.6 Å³ and up to 3.8, with transition metals' the worst, and 18 bindings with a vacancy by 0.07 eV and up to 0.2, and all three heats at saturation were 0.3 to 0.7 eV too high; no compound was checked."}, "notes": ["One atom of Ba took the place of one of Zr or Ga or Pt in a supercell of 48 atoms that repeats every 10.3 Å, and the atoms were relaxed in the fixed cell. Each of three unlike sites was calculated.", "The values leave out spin–orbit coupling."], "values": {"replaces": "Zr", "heat_of_solution_from_its_element_eV": 1.08, "chemical_potential_of_the_replaced_atom_for_that_heat_from_its_element_eV": -1.97, "heat_of_solution_at_saturation_eV": 2.7, "change_of_volume_Å3_per_solute_atom": 14.2}, "structure": {"cell": {"a": 3.653, "b": 10.254, "c": 7.146}, "sites": [["Pt", "8f", 0, 0.1296, 0.0492], ["Zr", "4c", 0, 0.4543, 0.25], ["Ga", "4c", 0, 0.7358, 0.25]], "relaxed_in": "r²SCAN", "starting_structure": "a calculated one from the Alexandria database"}, "ground_state": {"method": "r²SCAN", "program": "dft", "energy_above_hull_meV_per_atom": 34, "magnetic_order": "none"}, "notes_on_the_results": {"notes": ["Its heat of solution on Zr is 1.08 eV, counted from bcc Ba (space group Im-3m). That is for the growth of the host that favours the solute most, with a chemical potential, counted from the element at 0 K, of −1.97 eV for Zr, in equilibrium with solid PtGa from Alexandria and solid ZrPt₃ from the Materials Project. The heat would be 4.17 eV on Ga and 4.55 eV on Pt, in the growth that favours each. So those differences needn't be site preferences. The Ba prefers the site of Zr to that of Ga by 3.24 eV where the host is grown poorest in Zr or Pt, and the site of Zr to that of Ga by 2.66 eV where it is poorest in Ga. At saturation the heat on Zr is 2.70 eV, with chemical potentials, counted from the elements at 0 K, of −1.20 eV for Ba and −1.54 eV for Zr, in equilibrium with solid ZrPt₃ from the Materials Project, solid ZrPtGa from the Materials Project and solid BaPt₂Ga₂ from the Materials Project. The higher the heat at saturation, the less dissolves.", "With the Ba on Zr, relaxing moves the nearest atoms: 3 Ga by between 0.04 Å inwards and 0.17 Å outwards; 8 Pt by 0.14 Å outwards on average. The Ba ends 0.15 Å off the site, and as nearest neighbours has 3 Ga at 2.94 to 3.00 Å and 10 Pt at 3.06 to 3.52 Å. By the cell's stress and the host's bulk modulus, each atom of Ba would swell the crystal by 14.2 Å³, or 85% of a mean atom's volume. For the fixed cell's strain, 0.10 eV has been taken off its energy there. For a large misfit, larger cells changed the heats by up to 0.2 eV in our three tests, and may change them by more. This state has no moments, and no run started with one on the solute.", "On Ga the Ba would change the volume by +23.5 Å³, and has 6 Pt at 2.85 to 2.90 Å and 3 Zr at 3.06 to 3.22 Å. On Pt it would change the volume by +20.6 Å³, and has 4 Pt at 2.86 to 3.19 Å, 3 Ga at 2.86 to 2.96 Å and 4 Zr at 3.01 to 3.18 Å.", "No site between the atoms was calculated. Each cell was relaxed again after the Ba had been pushed 0.3 Å off its place, so that no symmetry could hold it. That gained no more than 0.02 eV. A lower form may still have been missed. Zero-point motion and the entropy of vibrations are left out.", "The remaining notes are on the crystal's structure and ground state.", "The crystal lies 34 meV per atom above another structure of this formula, one from our own calculations in space group P6_3/mmc."]}, "run_times": {"this_property": ["Choice of a supercell: 3 s on 16 vCPUs (Intel Xeon).", "r²SCAN single point, 9 runs: from 10 s (8 atoms, 1,152 k-points) to 4.0 min (48 atoms, 192 k-points) on 16 vCPUs, summing to 9.9 min.", "r²SCAN relaxation in a fixed cell, 9 runs (48 atoms, 3×3×3 k-mesh): from 46 s to 2.0 min (both of those: 5 steps) on 16 vCPUs (Intel Xeon), summing to 13 min.", "Together these used 6.1 vCPU-hours.", "Its runs, timed or not, include those on the perfect crystal, but not any shared ones behind its elements' energies and its competing phases."]}}